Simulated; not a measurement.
{"formula": "YbGa5", "space_group": "I4/mmm", "property": "Seebeck coefficient against doping and temperature", "of": {"carriers": "holes"}, "method": {"name": "Boltzmann equation at a constant relaxation time, on HSE06's bands with spin–orbit coupling, as our own script fitted them to its levels and r²SCAN's", "program": "The DFT code and BoltzTraP2 26.3.1", "known_error": "In our tests on five undoped semimetals at 300 K, it had the wrong sign in two, and missed the measured coefficients by 8 to 79 μV/K, while it gave another, Fe₂VAl, a false gap of about 1 eV. In later tests with the DFT code on ScAs and WSi₂, whose bands overlap by over 1 eV, it had the right signs, and missed their small coefficients by up to 7 μV/K. Our only test on a doped crystal whose bands overlap by over 0.1 eV in r²SCAN was Cu₃SbSe₄, which is really a semiconductor, and there it missed measured coefficients by up to 370 μV/K."}, "notes": ["Each mass is that of one parabolic band with as many holes and the same conductivity or Seebeck coefficient. Those are of the holes alone, and count the undoped crystal's own among them. The Seebeck mass is null where no such band was found.", "The values without an axis are for grains of all orientations side by side.", "While one sign of carrier conducts, the coefficient depends on how the relaxation time changes with energy, and not on its length. The second set of values has scattering in proportion to the density of states, which in doped crystals missed measurements by more, nearly always falling short, and sometimes had the wrong sign. Among undoped semimetals it had the measured sign in CoSi, NbP, NbAs, TaAs and ScAs, but on r²SCAN's bands not in Fe₂VAl.", "Doping only moves the Fermi level in the static crystal's bands, which is crude at 10²¹ per cm³. Phonon drag and polarons are left out, and whether the crystal can be so doped or so heated isn't calculated.", "The remaining notes are on the crystal's structure and ground state.", "r²SCAN binds trivalent Yb too weakly, by about 0.6 eV for each Yb atom beyond its usual error, and divalent YbCl₂ by 0.4, in our tests against measurement. It also puts Yb's filled 4f levels too high, which narrows the gap of a compound of divalent Yb or closes it."], "caution": "Some of these results are doubtful; see the notes after them.", "values": {"seebeck_coefficient_microvolt_per_K": null}, "structure": {"cell": {"a": 4.238, "c": 25.854}, "sites": [["Yb", "4e", 0, 0, 0.1472], ["Ga", "4d", 0, 0.5, 0.25], ["Ga", "4e", 0, 0, 0.3059], ["Ga", "4e", 0, 0, 0.3991], ["Ga", "8g", 0, 0.5, 0.0474]], "relaxed_in": "r²SCAN", "starting_structure": "a calculated one from the Materials Project"}, "ground_state": {"method": "r²SCAN", "program": "dft", "energy_above_hull_meV_per_atom": 5, "magnetic_order": "none"}, "notes_on_the_results": {"notes": ["The interpolation misses further points by about 20 meV, which is more than our check allows. So the figures are only a guide, and aren't counted as this crystal's values.", "The bands are r²SCAN's, corrected by a fit to HSE06's own levels at 48 k-points. Near the edges the fit misses a point that is left out of it by about 20 meV, on average.", "The bands have an overlap of 2.00 eV, against an overlap of 0.96 eV in r²SCAN with spin–orbit coupling. A narrow gap or an overlap can change much with the method, and these results with it. HSE06 places f bands only roughly, so these results would be unreliable if the narrow f bands of Yb lay near a band edge, which this calculation doesn't tell.", "Within 0.3 eV of their top, the valence bands have maxima at a point near k = (0.19, 0.18, 0.01) (4 valleys) and at a point near k = (0.18, 0.18, 0.93) (4 valleys, 0.17 eV lower). Here k is in the reciprocal axes of the conventional cell. Valleys with a barrier of under 15 meV between them count as one.", "BoltzTraP2 interpolated the bands from 708 k-points that symmetry leaves distinct, and misses further points in and around the overlap by about 20 meV.", "If the real crystal has a gap, even HSE06 may leave it too narrow or closed, since the structure was relaxed without one, which can move the bonds that set it.", "The undoped crystal's own electrons and holes change the coefficient by 10 μV/K or more up to 10²¹ per cm³ at 300 K, up to 10²¹ at 600 K and up to 10²¹ at 900 K, and the second set's often at heavier doping and lower temperature too. Those values, of which some even have their sign reversed, hang on the overlap, and on giving electrons and holes the same relaxation time.", "The undoped values hang on the overlap, and the coefficient above all on the assumption that electrons and holes have the same relaxation time.", "The highest power factor is sought among the dopings of 10¹⁷ to 10²¹ per cm³ that give the coefficient the carriers' own sign, and leave the Fermi level within 0.5 eV of the overlap. At 300, 600 and 900 K it is still rising at one of those limits. At 300, 600 and 900 K its coefficient is under 100 μV/K in size, so the carriers' own conduction of heat would leave a poor thermoelectric.", "The remaining notes are on the crystal's structure and ground state.", "Spin–orbit coupling takes the ground state's density of states at the Fermi level from 0.29 to 0.43 per eV per atom."]}, "run_times": {"this_property": ["r²SCAN+SOC single point with band energies, 19 runs (12 atoms, 256 k-points): from 17 s (bands at 12 k-points) to 40 s (bands at 48 k-points) on 16 vCPUs, summing to 9.4 min.", "Gaussian-process model of a hybrid's correction to the bands, 4 runs: 2 s each on 4 vCPUs (Intel Xeon), summing to 8 s.", "HSE06+SOC single point with band energies, 6 runs (12 atoms, 25 k-points, light settings): from 4.3 min (bands at 6 k-points) to 12 min (bands at 9 k-points) on 32 vCPUs, summing to 41 min.", "BoltzTraP2, band interpolation and Boltzmann transport (12 atoms, 25 bands, 708 irreducible k-points): 32 s on 4 vCPUs (Intel Xeon).", "BoltzTraP2, band interpolation and search for valleys (12 atoms, 25 bands, 708 irreducible k-points): 19 s on 4 vCPUs (Intel Xeon).", "Together these used 24 vCPU-hours."]}}